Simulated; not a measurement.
{"material": "amorphous SiO₂/largely crystalline HfO₂ with an oxide layer of 50% Nd and 50% U, at 3.6×10¹⁴ cations/cm²", "family": "thinner and thicker dipole layers between amorphous silica and largely crystalline hafnia", "design": {"dopant": "U", "codopant": "Nd", "share": 50, "cations": 4}, "added_cations_1e14_per_cm2": {"Nd": 1.81, "U": 1.81}, "method": "Learned potentials made this structure. NEP89 quenched the two films, and PET-MAD relaxed them, and then, with every mass set to 25 u, melted the middle of the stack at 5000 K, held it at 3200 K for 4.5 ps, cooled it to 1400 K in 9 ps and then to 100 K, and relaxed it. r²SCAN in our DFT code at 500 eV (PAW, Γ point, dipole correction) then relaxed it for up to 12 steps, towards 0.12 eV/Å. Atoms tagged 0 stayed where the potentials put them, and those tagged 2 moved as one body. The undoped stacks' and crystalline oxides' values were calculated beforehand in our DFT code, with the same PAW files. A threshold shift is the vacuum step of a blank, which is the same stack with a layer of HfO₂, less this stack's. The learned potential is poor for open 4f shells, so it melted La in place of Nd, and only the DFT relaxation tells the two apart. There Nd is trivalent, with its 4f electrons held in the core, so their levels are left out of the gap. The blank's layer has as many cations as this one. What HSE06 adds to the blank is taken from a blank with eight. No cell was tested for whether bonds still join the silica to the hafnia.", "check_against_measurements": "At this dose the method failed its check. With La, Al and Y, mean shifts from the blank were 0.165 V off, where predicting no shift gives 0.166, though the three came out in the measured order. From the stack with no layer, which wasn't the check's zero, they were 0.05 V off. The measured values were interpolated or scaled from other doses, and the other elements and quantities are unchecked at this one. No measured shift was compared for Nd. No measured shift was compared for U.", "limits": "There is no silicon channel, gate metal or fixed charge, and the layer was put at the interface by hand. The potentials have no explicit long-range electrostatics. PET-MAD's energies favour large dipoles more than r²SCAN's do, so it probably exaggerates differences between layers. The slab's free faces can set its gap. The melt's height is fixed by an assumed volume for each oxide, which the added thickness mostly repeats.", "note": "This is one small glass. Its step scatters from glass to glass by 0.6 to 1.2 V, depending on the layer, so only the mean of many is a prediction. A state's shares are as our DFT code divides it among the atoms, and another division would give other shares.", "caution": "Some of these results are doubtful; see the notes after them.", "zero_of_the_shifts": "The blank only adds HfO₂ to HfO₂, which should shift nothing, yet its vacuum step lies 0.21 ± 0.05 V from that of the stack with no layer, for an unknown cause. So the zero of these shifts is unsure by about that much, and those from the blank were mostly more negative than the measured ones.", "threshold_shift_of_all_cells_V": {"mean": -0.228, "standard_error": 0.063, "cells": 125, "mean_from_the_stack_with_no_layer": -0.016}, "r2SCAN": {"vacuum_step_hafnia_less_silica_eV": -1.823, "slab_gap_eV": 0.984, "highest_filled_state_shares": {"O": 0.96, "Si": 0.03, "Hf": 0.0, "U": 0.0, "Nd": 0.01}, "lowest_empty_state_shares": {"O": 0.1, "Si": 0.0, "Hf": 0.01, "U": 0.89, "Nd": 0.0}, "threshold_shift_V": 0.409, "largest_force_left_eV_per_angstrom": 0.988, "dopants": {"Nd": {"effective_coordination_number": 5.12, "oxygen_bond_angstrom": 2.378, "share_of_its_oxygens_on_Si": 0.62, "share_of_its_oxygens_on_Hf": 0.54}, "U": {"effective_coordination_number": 3.83, "oxygen_bond_angstrom": 1.946, "share_of_its_oxygens_on_Si": 0.22, "share_of_its_oxygens_on_Hf": 0.56}}, "Si_O_Si_bridges": 44, "oxygens_on_one_Si": 9, "O_O_bonds": 0}, "structure_from_the_learned_potentials": {"cell_angstrom": [10.5, 10.5, 28.0], "elements": "O O O O O Si Si Si Si O Si Si O O O O O O O O Si Si O O Si Si O O O O Si O O Si Si O O Si O O Si Si Si Si O Si O O O O O O Si Si O O O Si O O O O O Si O O O O O Si O O Hf O Hf Hf Hf Hf O O O O O O O O O O O Hf O O O O O O O O O O O O O O Hf Hf Hf O O O O O Hf Hf Hf O O O O O Hf Hf Hf Hf Hf Hf O Hf O Hf Hf O O O O O Hf Hf O O Hf O O O O O U U O O O O O Nd Nd O O", "tags": "0110100111100100111001010110001111000011111110111000011100000000001110012211112111212112212221211212122112122121212112121221222211221111212221121111111111111", "positions_angstrom": [[1.5, 6.109, 8.573], [0.303, 1.55, 11.736], [9.516, 9.808, 11.803], [9.453, 1.032, 5.246], [9.978, 7.479, 12.531], [4.208, 8.184, 6.251], [9.647, 2.476, 6.041], [9.344, 6.183, 13.313], [0.041, 8.57, 11.527], [3.85, 9.554, 10.788], [7.642, 4.13, 9.562], [3.072, 6.487, 8.44], [7.533, 4.379, 7.942], [9.818, 4.902, 12.424], [8.498, 3.562, 5.628], [2.8, 2.696, 7.565], [2.192, 1.458, 9.842], [1.012, 3.716, 10.45], [1.334, 5.95, 11.334], [9.347, 2.106, 7.604], [7.524, 4.675, 6.356], [10.301, 4.78, 10.855], [7.769, 8.031, 7.685], [2.646, 2.47, 12.258], [6.704, 9.218, 7.715], [0.158, 6.947, 8.947], [7.735, 6.295, 13.288], [3.265, 4.152, 5.481], [8.193, 6.123, 5.972], [9.105, 8.671, 5.445], [1.598, 2.373, 11.042], [5.862, 2.861, 12.284], [9.204, 0.684, 9.722], [6.664, 1.966, 11.225], [9.963, 10.041, 5.758], [0.976, 9.902, 5.238], [5.645, 8.907, 6.53], [2.952, 1.328, 8.43], [5.898, 0.57, 10.956], [4.567, 10.113, 15.769], [3.98, 8.862, 14.874], [3.067, 8.947, 12.064], [9.405, 0.821, 11.289], [2.897, 6.056, 11.377], [9.761, 5.948, 9.806], [2.338, 2.895, 6.009], [8.1, 1.528, 11.983], [3.627, 6.518, 9.963], [6.851, 5.315, 10.328], [3.351, 7.867, 7.604], [0.69, 3.065, 5.876], [9.98, 10.101, 7.38], [4.397, 5.188, 6.119], [5.004, 10.278, 9.883], [5.894, 9.134, 9.15], [3.424, 7.386, 12.267], [5.934, 4.643, 5.916], [2.359, 10.478, 5.853], [3.961, 5.355, 7.687], [3.424, 9.337, 5.431], [2.252, 0.192, 7.485], [2.692, 1.472, 5.258], [4.458, 0.77, 8.694], [8.807, 7.499, 6.578], [10.143, 7.243, 7.441], [4.354, 6.725, 5.504], [0.25, 8.271, 9.924], [9.054, 3.751, 10.273], [6.836, 2.7, 9.814], [9.003, 0.622, 8.161], [7.481, 0.161, 7.732], [0.467, 8.336, 16.931], [3.956, 4.891, 22.333], [5.106, 3.14, 22.758], [8.071, 8.274, 18.67], [4.308, 3.398, 13.377], [4.635, 1.69, 16.104], [0.23, 3.146, 17.1], [10.355, 3.149, 22.762], [0.433, 1.448, 18.075], [3.56, 2.445, 17.551], [1.383, 9.917, 19.141], [2.663, 3.147, 22.709], [8.667, 3.2, 14.53], [5.426, 4.891, 20.944], [9.136, 6.7, 18.19], [4.628, 5.058, 14.607], [5.425, 8.392, 20.941], [10.352, 10.148, 22.757], [10.449, 6.403, 16.719], [7.91, 10.147, 22.707], [7.952, 8.396, 20.75], [5.426, 1.394, 20.939], [3.48, 9.628, 13.499], [2.661, 10.144, 22.704], [6.677, 10.045, 19.17], [6.29, 0.986, 17.153], [2.705, 1.399, 20.749], [3.407, 2.104, 14.613], [2.703, 8.398, 20.745], [4.235, 5.134, 17.579], [5.103, 10.143, 22.754], [5.1, 6.641, 22.756], [0.749, 2.619, 15.354], [5.493, 9.548, 17.593], [1.291, 10.149, 21.231], [2.386, 1.21, 18.615], [7.954, 4.895, 20.752], [10.351, 6.645, 22.758], [2.913, 7.995, 15.717], [7.909, 6.65, 22.707], [6.752, 6.68, 19.188], [6.544, 3.143, 21.232], [7.754, 1.274, 18.51], [1.294, 3.15, 21.233], [6.729, 5.379, 16.722], [6.968, 8.341, 17.035], [7.955, 1.398, 20.751], [1.944, 0.0, 16.661], [7.913, 3.147, 22.709], [2.579, 4.974, 18.592], [3.953, 8.392, 22.33], [9.204, 8.396, 22.335], [7.666, 5.003, 18.483], [6.54, 6.643, 21.233], [9.207, 4.895, 22.336], [2.659, 6.648, 22.7], [3.959, 1.393, 22.333], [1.778, 6.782, 18.847], [10.4, 10.38, 16.87], [6.542, 10.144, 21.232], [0.175, 8.398, 20.945], [9.863, 0.208, 14.979], [6.985, 3.137, 19.025], [4.395, 7.815, 17.693], [1.557, 3.286, 19.071], [9.207, 1.398, 22.336], [2.411, 8.653, 17.888], [0.177, 1.402, 20.946], [2.704, 4.893, 20.747], [1.289, 6.647, 21.229], [8.84, 1.742, 16.88], [1.348, 4.962, 16.953], [0.175, 4.897, 20.943], [9.031, 10.034, 18.347], [9.885, 6.208, 14.864], [5.055, 6.324, 16.164], [7.928, 1.602, 14.73], [7.104, 0.043, 14.559], [5.218, 7.822, 14.604], [3.805, 10.209, 18.478], [9.297, 4.399, 17.53], [5.896, 2.648, 14.926], [1.435, 1.012, 14.062], [6.003, 6.358, 11.996], [3.879, 4.927, 12.016], [1.481, 9.216, 12.005]]}, "structure_after_r2SCAN": {"cell_angstrom": [10.5, 10.5, 28.0], "elements": "O O O O O Si Si Si Si O Si Si O O O O O O O O Si Si O O Si Si O O O O Si O O Si Si O O Si O O Si Si Si Si O Si O O O O O O Si Si O O O Si O O O O O Si O O O O O Si O O Hf O Hf Hf Hf Hf O O O O O O O O O O O Hf O O O O O O O O O O O O O O Hf Hf Hf O O O O O Hf Hf Hf O O O O O Hf Hf Hf Hf Hf Hf O Hf O Hf Hf O O O O O Hf Hf O O Hf O O O O O U U O O O O O Nd Nd O O", "tags": "0110100111100100111001010110001111000011111110111000011100000000001110012211112111212112212221211212122112122121212112121221222211221111212221121111111111111", "positions_angstrom": [[1.5, 6.109, 8.573], [0.285, 1.467, 11.712], [9.442, 9.751, 11.787], [9.453, 1.032, 5.246], [10.132, 7.454, 12.582], [4.208, 8.184, 6.251], [9.647, 2.476, 6.041], [9.412, 6.179, 13.312], [0.019, 8.561, 11.524], [3.818, 9.511, 10.703], [7.586, 4.167, 9.576], [3.072, 6.487, 8.44], [7.533, 4.379, 7.942], [9.83, 4.875, 12.426], [8.498, 3.562, 5.628], [2.8, 2.696, 7.565], [2.156, 1.401, 9.817], [0.947, 3.634, 10.437], [1.32, 5.865, 11.277], [9.347, 2.106, 7.604], [7.524, 4.675, 6.356], [10.279, 4.746, 10.843], [7.769, 8.031, 7.685], [2.651, 2.352, 12.205], [6.704, 9.218, 7.715], [0.148, 6.926, 8.941], [7.839, 6.437, 13.292], [3.265, 4.152, 5.481], [8.193, 6.123, 5.972], [9.105, 8.671, 5.445], [1.565, 2.304, 11.014], [5.876, 2.748, 12.354], [9.212, 0.652, 9.711], [6.627, 1.94, 11.169], [9.963, 10.041, 5.758], [0.976, 9.902, 5.238], [5.645, 8.907, 6.53], [2.952, 1.328, 8.43], [5.874, 0.54, 10.935], [4.667, 10.092, 15.502], [4.214, 8.809, 14.583], [3.027, 8.911, 11.961], [9.381, 0.762, 11.271], [2.873, 6.005, 11.342], [9.755, 5.913, 9.783], [2.338, 2.895, 6.009], [8.098, 1.564, 11.891], [3.623, 6.481, 9.961], [6.818, 5.322, 10.388], [3.351, 7.867, 7.604], [0.69, 3.065, 5.876], [9.98, 10.101, 7.38], [4.397, 5.188, 6.119], [4.986, 10.249, 9.848], [5.891, 9.125, 9.133], [3.346, 7.354, 12.234], [5.934, 4.643, 5.916], [2.359, 10.478, 5.853], [3.961, 5.355, 7.687], [3.424, 9.337, 5.431], [2.252, 0.192, 7.485], [2.692, 1.472, 5.258], [4.458, 0.77, 8.694], [8.807, 7.499, 6.578], [10.143, 7.243, 7.441], [4.354, 6.725, 5.504], [0.215, 8.243, 9.928], [8.986, 3.757, 10.295], [6.74, 2.738, 9.797], [9.003, 0.622, 8.161], [7.481, 0.161, 7.732], [0.96, 7.911, 16.803], [3.844, 4.504, 22.05], [4.994, 2.753, 22.475], [7.848, 7.977, 18.36], [4.217, 3.36, 13.346], [4.323, 1.577, 16.024], [-0.129, 2.771, 16.549], [10.244, 2.762, 22.479], [0.077, 1.15, 17.678], [3.608, 2.386, 17.76], [1.222, 9.65, 18.859], [2.552, 2.76, 22.426], [7.952, 3.802, 14.37], [5.314, 4.504, 20.661], [9.185, 6.652, 17.94], [4.886, 5.139, 14.317], [5.313, 8.006, 20.659], [10.24, 9.762, 22.474], [10.626, 6.037, 16.695], [7.798, 9.76, 22.425], [7.84, 8.01, 20.467], [5.315, 1.007, 20.656], [3.442, 9.622, 13.383], [2.549, 9.757, 22.422], [6.585, 9.679, 18.878], [5.988, 0.846, 17.125], [2.593, 1.012, 20.467], [3.07, 2.385, 14.687], [2.591, 8.011, 20.462], [4.035, 5.118, 17.087], [4.991, 9.756, 22.472], [4.989, 6.254, 22.474], [-0.192, 2.37, 14.68], [5.234, 9.38, 17.407], [1.179, 9.762, 20.949], [2.107, 0.992, 18.335], [7.842, 4.508, 20.47], [10.24, 6.259, 22.475], [3.468, 7.825, 15.629], [7.797, 6.263, 22.425], [6.708, 6.276, 18.904], [6.432, 2.756, 20.949], [7.636, 0.997, 18.143], [1.182, 2.763, 20.951], [6.67, 5.098, 16.53], [6.598, 7.949, 16.738], [7.844, 1.012, 20.468], [2.013, 0.395, 16.368], [7.801, 2.76, 22.426], [2.604, 4.334, 18.248], [3.842, 8.005, 22.048], [9.092, 8.009, 22.053], [7.678, 4.633, 18.232], [6.428, 6.256, 20.95], [9.095, 4.509, 22.054], [2.548, 6.261, 22.418], [3.847, 1.006, 22.05], [1.567, 6.207, 18.691], [10.595, 9.79, 16.694], [6.43, 9.758, 20.949], [0.063, 8.011, 20.663], [10.243, -0.412, 14.875], [6.938, 2.836, 18.797], [4.354, 7.57, 17.915], [1.344, 2.862, 18.873], [9.096, 1.011, 22.054], [2.477, 8.104, 18.246], [0.065, 1.015, 20.663], [2.593, 4.506, 20.465], [1.177, 6.26, 20.946], [8.413, 1.936, 16.567], [1.358, 4.372, 16.632], [0.063, 4.51, 20.661], [8.803, 9.679, 17.708], [10.029, 6.068, 14.853], [5.193, 6.319, 15.974], [7.725, 2.057, 14.388], [7.321, 0.339, 14.288], [5.416, 7.817, 14.183], [3.611, 10.022, 18.281], [9.406, 4.306, 17.32], [5.545, 2.563, 14.884], [1.383, 0.851, 13.941], [5.979, 6.273, 12.184], [3.813, 4.855, 12.0], [1.459, 9.269, 11.928]]}, "notes_on_the_results": {"known_limit": "Where our DFT code holds a lanthanide's 4f shell in the core, it uses pslibrary's PAW files with an added f projector. That projector was set by agreement with VASP, so a repeat in VASP isn't wholly independent. "}, "run_times": ["melt and quench of 2 cells with the learned potential PET-MAD, 64 runs (157 atoms): 1,991 to 5,179 s each on 4 vCPUs (AMD EPYC, Intel Xeon).", "r²SCAN relaxation in our DFT code, 126 runs (157 atoms): 367 to 2,082 s each on 16 vCPUs (AMD EPYC, Intel Xeon).", "HSE06 single point in our DFT code, 4 runs (157 atoms): 545 to 947 s each on 16 vCPUs (AMD EPYC)."]}